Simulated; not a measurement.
{"formula": "SiN2", "space_group": "Pa-3", "property": "Bader charges", "method": {"name": "r²SCAN, with Bader's analysis of the density", "program": "our DFT code", "known_error": "In our tests on over 100 crystals, our DFT code's and VASP's mean charges of an element differed by 0.01 e in the median, and by about 0.3 e at most, in perchlorates, where our DFT code's match a calculation with all the electrons."}, "notes": ["A Bader charge is not an oxidation state: in a salt it's usually smaller, and in an alloy it also counts how the atoms share the space.", "Our own script averages the atoms' charges, and gives any maximum of the density on a bond between two like atoms of a non-metal or metalloid to those atoms.", "The remaining notes are on the crystal's structure and ground state.", "The gap in r²SCAN is typically 20 to 30% too narrow, by our tests."], "values": {"mean_charges_e": {"Si": 3.16, "N": -1.58}, "mean_basin_volumes_Å3": {"Si": 2.9, "N": 9.5}}, "structure": {"cell": {"a": 4.44}, "sites": [["Si", "4a", 0, 0, 0], ["N", "8c", 0.4043, 0.4043, 0.4043]], "relaxed_in": "r²SCAN", "starting_structure": "a calculated one from the Open Quantum Materials Database"}, "ground_state": {"method": "r²SCAN", "program": "our DFT code", "energy_above_hull_meV_per_atom": 375, "magnetic_order": "none"}, "run_times": {"this_property": ["Our DFT code, r²SCAN single point with Bader charges (12 atoms, 432 k-points): 24 s on 4 vCPUs (Intel Xeon)."]}}